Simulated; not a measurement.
{"formula": "Sc5O5N", "space_group": "C2/m", "property": "band gap", "method": {"name": "HSE06, without phonons or spin–orbit coupling", "program": "dft", "known_error": "In our tests HSE06 closed several narrow gaps, of up to 0.3 eV, and an optical one of 0.75 eV. A zero can also be false where the real crystal has a lower symmetry."}, "notes": ["The calculation keeps the crystal's symmetry, so it could miss a gap that needs orbitals or charges to order, or atoms to pair."], "values": {"band_gap_eV": 0.0}, "structure": {"cell": {"a": 9.942, "b": 4.349, "c": 6.236, "beta": 108.57}, "sites": [["Sc", "2a", 0, 0, 0], ["Sc", "4i", 0.3363, 0, 0.6651], ["Sc", "4i", 0.3462, 0, 0.1786], ["O", "2d", 0, 0.5, 0.5], ["O", "4i", 0.1769, 0, 0.8512], ["O", "4i", 0.1779, 0, 0.3269], ["N", "2b", 0, 0.5, 0]], "relaxed_in": "r²SCAN", "starting_structure": "a calculated one from the Alexandria database"}, "ground_state": {"method": "r²SCAN", "program": "dft", "energy_above_hull_meV_per_atom": 47, "band_gap_eV": 0.0, "magnetic_order": "none"}, "run_times": {"this_property": ["HSE06 single point with band energies (11 atoms, 135 k-points, bands at 10 k-points): 21 s on 16 vCPUs (AMD EPYC)."]}}